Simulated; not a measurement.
{"formula": "Li2YSc3S6", "space_group": "C2/m", "property": "band gap", "method": {"name": "HSE06, without phonons or spin–orbit coupling", "program": "dft", "known_error": "In our tests HSE06 closed several narrow gaps, of up to 0.3 eV, and an optical one of 0.75 eV. A zero can also be false where the real crystal has a lower symmetry."}, "notes": ["The calculation keeps the crystal's symmetry, so it could miss a gap that needs orbitals or charges to order, or atoms to pair."], "values": {"band_gap_eV": 0.0}, "structure": {"cell": {"a": 6.427, "b": 11.116, "c": 6.552, "beta": 109.08}, "sites": [["Li", "4g", 0, 0.3327, 0], ["Y", "2a", 0, 0, 0], ["Sc", "2d", 0, 0.5, 0.5], ["Sc", "4h", 0, 0.1673, 0.5], ["S", "4i", 0.2523, 0, 0.7405], ["S", "8j", 0.2446, 0.3306, 0.7422]], "relaxed_in": "r²SCAN", "starting_structure": "a calculated one from the Alexandria database"}, "ground_state": {"method": "r²SCAN", "program": "dft", "energy_above_hull_meV_per_atom": 6, "band_gap_eV": 0.0, "magnetic_order": "none"}, "run_times": {"this_property": ["HSE06 single point with band energies (12 atoms, 84 k-points, bands at 6 k-points): 25 s on 16 vCPUs (Intel Xeon)."]}}